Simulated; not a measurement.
{"formula": "Mg2PdO4", "space_group": "Cmmm", "property": "surface energy and band edges", "of": {"face": "(0 1 0)", "terminations": ["O, with 2 Mg at 0.12 Å beneath it as cut", "PdO2, with O at 2.01 Å beneath it as cut"]}, "method": {"name": "r²SCAN on a slab, with HSE06 for the band edges that are marked so", "program": "dft", "known_error": "In our tests on ten faces, ionisation energies were on average 0.4 eV off in HSE06 and 0.8 in r²SCAN, and up to 1.1 and 1.7 too low (MgO), and seven faces' affinities 0.3 and 0.4 eV off on average, and up to 0.9 and 1.2; the surface energy is untested."}, "notes": ["The band edges are the crystal's own, and leave out the face's states in the gap, which either side may hold.", "The cut breaks 11.2 Mg–O (2.13 Å) and 5.6 Pd–O (2.01 Å) bonds per nm², for the two new faces together.", "The slab's two sides differ, so its energy and stress are their means, and any pair of numbers is in the order of the terminations.", "The slab is bare and stoichiometric. A learned potential (PET-OMat) chose its cut and starting positions, from which r²SCAN relaxed it, with its middle held. A reconstruction may have been missed.", "The remaining notes are on the crystal's structure and ground state.", "In our tests on compounds of Rh, Ir, Pd, Pt or Au with oxygen or a halogen, the gap in r²SCAN was typically 30 to 50% narrower than HSE06's, which may itself be too wide."], "structure": {"cell": {"a": 5.951, "b": 8.487, "c": 3.001}, "sites": [["Mg", "4e", 0.25, 0.25, 0], ["Pd", "2c", 0.5, 0, 0.5], ["O", "4g", 0.2777, 0, 0], ["O", "4j", 0, 0.2635, 0.5]], "relaxed_in": "r²SCAN", "starting_structure": "a guess, made by putting other elements into another crystal's structure, and relaxing or resizing it with learned potentials", "slab": {"atoms": 42, "thickness_A": 25.5, "surface_cell": {"a": 3.0, "b": 5.95, "gamma": 90.0}}}, "values": {"mean_surface_energy_J_per_m2": 1.36, "ionisation_energy_eV": [5.71, 7.0], "electron_affinity_eV": [3.73, 5.01], "ionisation_energy_hse06_eV": [6.78, 8.04], "electron_affinity_hse06_eV": [3.37, 4.63], "filled_surface_states_above_valence_top_eV": 0.7, "empty_surface_states_below_conduction_bottom_eV": 0.36, "mean_tensile_surface_stress_averaged_over_directions_N_per_m": 1.2, "outer_atoms_move_out_from_slab_middle_A": [{"O": 0.05}, {"O": -0.07, "Pd": -0.03}]}, "ground_state": {"method": "r²SCAN", "program": "dft", "energy_above_hull_meV_per_atom": 0, "magnetic_order": "none"}, "notes_on_the_results": {"notes": ["Another cut of this face gives 1.28 J/m²."]}, "run_times": {"this_property": ["The learned potential PET-OMat, first guess at the structure, which DFT may not use (7 atoms): 9 s on 4 vCPUs (AMD EPYC).", "The learned potential PET-OMat, screening and relaxations of candidate slabs, 3 runs (at most 128 atoms): from 66 s (1 face) to 5.3 min (13 faces) on 16 vCPUs, summing to 7.5 min.", "r²SCAN relaxation in a fixed cell, 8 runs (cell with vacuum): from 12 s (35 atoms, 9 k-points, 5 steps) to 32 s (84 atoms, 12 k-points, 5 steps) on 16 vCPUs (AMD EPYC), summing to 2.6 min.", "r²SCAN single point, 11 runs: from 7 s (7 atoms, 168 k-points) to 44 s (28 atoms, 50 k-points, cell with vacuum) on 4 vCPUs (AMD EPYC), summing to 4.1 min.", "r²SCAN single point, 7 runs (cell with vacuum): from 12 s (42 atoms, 16 k-points) to 26 s (84 atoms, 14 k-points) on 16 vCPUs (AMD EPYC), summing to 2.4 min.", "r²SCAN single point with band energies, 4 runs (cell with vacuum): from 31 s (56 atoms, 16 k-points, bands at 24 k-points) to 57 s (84 atoms, 14 k-points, bands at 23 k-points) on 16 vCPUs (AMD EPYC), summing to 2.9 min.", "r²SCAN single point with band energies, 2 runs (7 atoms, bands at 1 k-point): 6 s (128 k-points) and 6 s (96 k-points) on 4 vCPUs (AMD EPYC).", "HSE06 single point with band energies (7 atoms, 128 k-points, bands at 2 k-points): 14 s on 16 vCPUs (AMD EPYC).", "HSE06 single point, 4 runs (cell with vacuum): from 31 s (28 atoms, 18 k-points) to 96 s (56 atoms, 8 k-points) on 16 vCPUs (AMD EPYC), summing to 3.6 min.", "Together these used 5.4 vCPU-hours.", "These runs were for 4 cuts of its faces together."]}}